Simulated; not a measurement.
{"formula": "K2TlYO4", "space_group": "P2/m", "property": "electric field gradients and quadrupole couplings", "method": {"name": "r²SCAN", "program": "dft", "known_error": "In our tests on 74 crystals, 83 quadrupole couplings of various elements lay typically 10% from the measured ones, and within 25% four times in five, though small ones can be far off."}, "notes": ["The gradients are for atoms at rest. Vzz is the tensor's principal value of largest size. A coupling is the size of eQVzz/h, for the isotope's tabulated quadrupole moment Q (Stone, IAEA, INDC(NDS)-0833, 2021). A site's number counts its element's sites in the structure's order.", "Spin–orbit coupling is left out, which can move the gradients at and beside Tl. In our tests it moved some heavy elements' by next to nothing, and Bi's in Bi₂Se₃ by over half.", "We haven't compared a gradient at Tl with measurement, so the known error doesn't cover it.", "The remaining notes are on the crystal's structure and ground state.", "The gap in r²SCAN is typically 20 to 30% too narrow, by our tests."], "structure": {"cell": {"a": 5.946, "b": 3.448, "c": 6.526, "beta": 108.31}, "sites": [["K", "1a", 0, 0, 0], ["K", "1e", 0.5, 0.5, 0], ["Tl", "1f", 0, 0.5, 0.5], ["Y", "1g", 0.5, 0, 0.5], ["O", "2m", 0.2329, 0, 0.694], ["O", "2n", 0.2787, 0.5, 0.3064]], "relaxed_in": "r²SCAN", "starting_structure": "a calculated one from the Alexandria database"}, "values": {"sites": {"K1": {"Vzz_1e21_V_per_m2": -4.0, "asymmetry": 0.08, "Vzz_axis": "at 46° to its shortest bond (to O)", "isotope": "39K", "quadrupole_coupling_size_MHz": 5.84, "highest_NQR_line_MHz": 2.92}, "K2": {"Vzz_1e21_V_per_m2": -3.76, "asymmetry": 0.1, "Vzz_axis": "at 42° to its shortest bond (to O)", "isotope": "39K", "quadrupole_coupling_size_MHz": 5.49, "highest_NQR_line_MHz": 2.75}, "Tl": {"Vzz_1e21_V_per_m2": 10.9, "asymmetry": 0.4}, "Y": {"Vzz_1e21_V_per_m2": 6.69, "asymmetry": 0.71}, "O1": {"Vzz_1e21_V_per_m2": -6.56, "asymmetry": 0.52, "isotope": "17O", "quadrupole_coupling_size_MHz": 4.06, "highest_NQR_line_MHz": 1.16}, "O2": {"Vzz_1e21_V_per_m2": 5.73, "asymmetry": 0.02, "isotope": "17O", "quadrupole_coupling_size_MHz": 3.55, "highest_NQR_line_MHz": 1.06}}}, "ground_state": {"method": "r²SCAN", "program": "dft", "energy_above_hull_meV_per_atom": 21, "magnetic_order": "none"}, "run_times": {"this_property": ["r²SCAN single point with electric field gradients (8 atoms, 300 k-points): 19 s on 4 vCPUs (Intel Xeon)."]}}